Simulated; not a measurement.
{"formula": "NH4Co(HCO2)Cl2", "space_group": "C2/c", "property": "electric field gradients and quadrupole couplings", "method": {"name": "r²SCAN+U+rVV10 (U = 2.3 eV on Co)", "program": "dft", "known_error": "In our tests on 74 crystals, none a known magnet or with a U, 83 quadrupole couplings lay typically 10% from the measured ones, but small ones can be far off, and in four salts with nearly degenerate d orbitals Fe's Mössbauer splittings were mostly 1.6 to 3 times too large."}, "notes": ["The gradients are for atoms at rest. Vzz is the tensor's principal value of largest size. A coupling is the size of eQVzz/h, for the isotope's tabulated quadrupole moment Q (Stone, IAEA, INDC(NDS)-0833, 2021). A site's number counts its element's sites in the structure's order.", "The gradients are those of the magnetic state, whose order, uneven filling of the orbitals or slight distortion can give a site a gradient or an asymmetry that the structure's symmetry forbids. Where it makes a site's atoms differ, the largest is given. An NQR line leaves out the hyperfine field of that order, which would split it.", "Our tests had no ²H, and no ¹⁴N in a molecule. Where water or a CH₃, NH₃ or NH₄ group turns, a measured coupling is an average, and can be far smaller.", "The remaining notes are on the crystal's structure and ground state.", "In our tests on oxides, the gap in r²SCAN with a U missed measured ones by 0.5 eV on average, and was about as often too wide as too narrow.", "r²SCAN+U+rVV10 can choose the wrong magnetic order, or give one to a crystal that really has none."], "caution": "Some of these results are doubtful; see the notes after them.", "values": {"sites": {"N": {"Vzz_1e21_V_per_m2": -0.87, "asymmetry": 0.95, "isotope": "14N", "quadrupole_coupling_size_MHz": 0.43, "highest_NQR_line_MHz": 0.424}, "H1": {"Vzz_1e21_V_per_m2": 2.52, "asymmetry": 0.07, "isotope": "2H", "quadrupole_coupling_size_MHz": 0.174, "highest_NQR_line_MHz": 0.134}, "H2": {"Vzz_1e21_V_per_m2": 2.55, "asymmetry": 0.01, "isotope": "2H", "quadrupole_coupling_size_MHz": 0.176, "highest_NQR_line_MHz": 0.133}, "H3": {"Vzz_1e21_V_per_m2": 3.14, "asymmetry": 0.02, "isotope": "2H", "quadrupole_coupling_size_MHz": 0.217, "highest_NQR_line_MHz": 0.164}, "Co": {"Vzz_1e21_V_per_m2": 9.14, "asymmetry": 0.43, "isotope": "59Co", "quadrupole_coupling_size_MHz": 92.8, "highest_NQR_line_MHz": 19.5}, "C": {"Vzz_1e21_V_per_m2": 4.33, "asymmetry": 0.66}, "O": {"Vzz_1e21_V_per_m2": -11.3, "asymmetry": 0.71, "isotope": "17O", "quadrupole_coupling_size_MHz": 7.0, "highest_NQR_line_MHz": 1.94}, "Cl": {"Vzz_1e21_V_per_m2": -5.65, "asymmetry": 0.13, "Vzz_axis": "at 32° to the line to its nearest atom, an H", "isotope": "35Cl", "quadrupole_coupling_size_MHz": 11.2, "highest_NQR_line_MHz": 5.6}}}, "structure": {"cell": {"a": 7.564, "b": 11.293, "c": 6.82, "beta": 108.15}, "sites": [["N", "4e", 0, 0.3223, 0.25], ["H", "4e", 0, 0.6767, 0.25], ["H", "8f", 0.0191, 0.2698, 0.3797], ["H", "8f", 0.1127, 0.3763, 0.2677], ["Co", "4a", 0, 0, 0], ["C", "4e", 0, 0.7739, 0.25], ["O", "8f", 0.0137, 0.1762, 0.5901], ["Cl", "8f", 0.2347, 0.0443, 0.3315]], "relaxed_in": "r²SCAN+U+rVV10 (U = 2.3 eV on Co)", "starting_structure": "a calculated one from the Materials Project"}, "ground_state": {"method": "r²SCAN+U+rVV10", "program": "dft", "energy_above_hull_meV_per_atom": 51, "magnetic_order": "antiferromagnetic"}, "notes_on_the_results": {"notes": ["Among the atoms of Cl, Vzz lies along 2 different directions.", "By Löwdin's projections, Cl's p orbital along the axis of Vzz holds 1.95 electrons, and the two across it 1.86 each on average. These counts move charge from anions to cations, so they compare only between sites with like neighbours, and to about 0.03 electron. In our tests an imbalance of under 0.2 electron followed the gradient poorly.", "Where the asymmetry is near 1, Vzz's sign and axis say little.", "The remaining notes are on the crystal's structure and ground state.", "The electrons with a U may settle in several states, and this is the lowest that a search found in this cell."]}, "run_times": {"this_property": ["r²SCAN+U+rVV10 single point with electric field gradients (24 atoms, 150 k-points, spin-polarised): 60 s on 16 vCPUs (AMD EPYC).", "r²SCAN+U+rVV10 single point (24 atoms, 150 k-points, spin-polarised): 63 s on 16 vCPUs (AMD EPYC).", "Together these used 33 vCPU-minutes."]}}